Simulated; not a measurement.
{"formula": "ScTiZn2", "space_group": "Fm-3m", "property": "orbital make-up of the electronic states", "method": {"name": "r²SCAN, with Löwdin's projections of the states", "program": "our DFT code", "known_error": "In our tests on 61 crystals, our DFT code and VASP agreed within 0.05 eV on a centre and 1 point on a share nine times in ten, but another choice of orbitals often changes a share by 10 to 60% of itself, and typically moves a centre by 0.1 eV, or by 0.3 for an early metal's d and 0.7 for a metal's p."}, "notes": ["Our DFT code projects the states on free atoms' orbitals, made orthogonal by Löwdin's method, and our own script averages over energy, so counts and shares are approximate.", "A shell's centre is the mean energy of the middle 80% of its filled states, over all its element's atoms, and its marks are the means around their 10% and 90% points. Its count includes its share of the bonds, so a formally empty shell has one too.", "In our tests against measurement (in arXiv:1505.05245 and arXiv:2007.11150), r²SCAN put the d states of Zn and Cd 1.6 to 3.2 eV too high.", "Energies are from the Fermi level, and states are counted down to −17 eV. A shell may have gaps between its marks, so its centre is a mean and needn't be a level. Weight in a distant band can pull a mark far out, and the centre too.", "Densities of states are of both spins, and are converged to about 5%, except beside narrow peaks and in dips. Those at the Fermi level are averaged over about 0.1 eV, so beside a steep edge they take in its tail.", "The rest of the states lies in shells that aren't named, such as most elements' outer s, or in no orbital, as between the atoms. Most metals' empty p shells aren't projected on, so their neighbours' counts and shares take in part of that weight.", "The d shell of Sc is wide enough to take in part of the neighbours' states, so its weight in the filled states and at the Fermi level can be too high.", "The remaining notes are on the crystal's structure and ground state.", "r²SCAN can give a metal moments that are too large, or that the real one lacks, and can choose the wrong order."], "caution": "The crystal's structure or ground state is in some doubt; see the notes after the results.", "values": {"filled_shells": {"Sc 3d": {"electrons_per_atom": 2.2, "centre_eV": -1.62, "lower_mark_eV": -4.9, "upper_mark_eV": -0.3}, "Ti 3d": {"electrons_per_atom": 3.1, "centre_eV": -1.26, "lower_mark_eV": -3.9, "upper_mark_eV": -0.3}, "Zn 3d": {"electrons_per_atom": 9.9, "centre_eV": -7.25, "lower_mark_eV": -7.4, "upper_mark_eV": -7.0}}, "states_at_the_fermi_level_per_eV_per_atom": 0.46, "mean_states_per_eV_per_atom_in_ranges_from_the_fermi_level": {"−1.5 to 0 eV": 0.78, "−0.3 to 0 eV": 0.6, "0 to 0.3 eV": 0.47, "0 to 1.5 eV": 0.81}, "shares_at_the_fermi_level_percent": {"Ti 3d": 43, "Sc 3d": 31, "Zn 3d": 1, "the rest": 25}, "states_at_the_fermi_level_per_eV_per_atom_of_its_element": {"Sc 3d": 0.58, "Ti 3d": 0.79, "Zn 3d": 0.01}}, "structure": {"cell": {"a": 6.478}, "sites": [["Sc", "4a", 0, 0, 0], ["Ti", "4b", 0.5, 0.5, 0.5], ["Zn", "8c", 0.25, 0.25, 0.25]], "relaxed_in": "r²SCAN", "starting_structure": "a calculated one from the Open Quantum Materials Database"}, "ground_state": {"method": "r²SCAN", "program": "our DFT code", "energy_above_hull_meV_per_atom": 39, "magnetic_order": "antiferromagnetic"}, "notes_on_the_results": {"notes": ["Within 1.5 eV of the Fermi level the density of states, per eV and atom and averaged over about 0.1 eV, is highest (1.43) at +1.40 eV. Within 1.5 eV of the Fermi level it is lowest (0.38) at +0.35 eV.", "The remaining notes are on the crystal's structure and ground state.", "In its magnetic order, a distortion strains the crystal by up to 1.2%, which is averaged out in the structure that is given."]}, "run_times": {"this_property": ["Our DFT code, r²SCAN single point with density of states (8 atoms, 384 k-points, 1,960-point k-mesh for the density of states, spin-polarised): 31 s on 16 vCPUs (Intel Xeon)."]}}